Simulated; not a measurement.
{"material": "amorphous Zn₀.₉Y₀.₁O₀.₆₄N₀.₂₇ on GaN", "family": "amorphous insulators on GaN and silicon carbide", "design": {"channel": "GaN", "host": "Zn", "guest": "Y", "share": 0.1, "nitrogen": 0.3}, "what": "one periodic stack of amorphous Zn₀.₉Y₀.₁O₀.₆₄N₀.₂₇ and GaN(0001), with two interfaces", "formula": "Ga120Y8Zn71H18N144O56", "method": "Quenched from the melt with the learned potential PET-MAD, and partly relaxed in r²SCAN with the channel's inner planes held. The barriers use this stack's line-up, HSE06 edges for the channel, and dielectric-dependent PBE0 edges for the vibrating glass. The channel is two mirrored halves, whose backs are capped with hydrogen and face each other across a gap.", "check_against_measurements": {"summary": "Barriers for holes were compared with 18 photoemission values from three groups, mostly of simple oxides on GaN. A change of insulator within one group's values was 0.63 eV off, against 1.03 eV for predicting no change, but among the metal oxides alone it was hardly better than predicting no change. Barriers for electrons failed the same check (1.6 eV off, no better than no change), and oxynitrides, the interface's own dipole and the other properties are unchecked.", "properties": {"barrier for holes": {"bar": "missed, with an error in a change of 0.63 eV, where 0.5 was allowed and predicting no change gives 1.03", "least_change_taken_as_resolved": "0.65 eV"}}, "failed": {"barrier for electrons": "an error in a change of 1.63 eV, against a bar of 0.50 and 1.60 for predicting no change"}}, "known_limit": "Against 12 measured cases on GaN and SiC, ten of this method's conduction edges were within about 0.8 eV, as often high as low. MgO's was about 3 eV too low, and that of an oxide of Al and Ti 1.5 eV too high. So a change in the barrier for electrons between insulators was no better than predicting none.", "caveats": ["By our own rule, a cell is partly crystallised if its cations' strongest Bragg peak is over half a perfect crystal's. Glassy ones have 0.15 to 0.4 of it, and some lie between.", "The hybrid's gaps of these glasses can miss those of real films by about 2 eV either way. Silica's is 9.9 eV against a measured 8.9 (Afanas'ev and Stesmans, 2000), and MgO's barriers on GaN are 2.3 eV for holes and 0.1 for electrons, against a measured 1.2 and 2.8 (Supardan and colleagues, 2019)."], "against_photoemission": "This very pair wasn't compared. In the check's ZnO on GaN, the barrier for holes is 0.71 eV below one group's measured value. Nitrogen moves the valence edge, and this design may miss by another amount.", "quench_ps": 15.3, "partly_crystallised": false, "strongest_bragg_peak_of_the_cations": 0.187, "barriers_ev": {"electrons": -0.63, "holes": -0.277}, "r2scan_gap_at_one_k_point_ev": 0.747, "largest_force_left_ev_angstrom": 0.098, "structure_from_learned_potential": {"lattice_angstrom": [[9.567, 5.524, 0.0], [-9.567, 5.524, 0.0], [0.0, 0.0, 51.952]], "sites_fractional": [["Ga", 0.9961, 0.5022, 0.5394], ["Ga", 0.1668, 0.8391, 0.5382], ["Ga", 0.9967, 0.0054, 0.5383], ["Ga", 0.1649, 0.3364, 0.5414], ["Ga", 0.3311, 0.6685, 0.5386], ["Ga", 0.3344, 0.1704, 0.5403], ["Ga", 0.5008, 0.502, 0.5413], ["Ga", 0.6651, 0.8343, 0.5392], ["Ga", 0.498, 0.005, 0.5371], ["Ga", 0.6665, 0.3374, 0.5375], ["Ga", 0.8338, 0.6745, 0.5408], ["Ga", 0.8305, 0.1707, 0.5423], ["N", 0.1642, 0.6687, 0.5275], ["N", 0.331, 0.0049, 0.5265], ["N", 0.1671, 0.172, 0.5282], ["N", 0.3329, 0.501, 0.5287], ["N", 0.4981, 0.8347, 0.5272], ["N", 0.498, 0.3369, 0.5275], ["N", 0.6654, 0.6673, 0.5281], ["N", 0.829, 0.004, 0.5276], ["N", 0.6679, 0.1705, 0.5268], ["N", 0.834, 0.5083, 0.5275], ["N", 0.9983, 0.8379, 0.5275], ["N", 0.9992, 0.3359, 0.5286], ["Ga", 0.1662, 0.6666, 0.4898], ["Ga", 0.3329, 0.0011, 0.4893], ["Ga", 0.1673, 0.1679, 0.4903], ["Ga", 0.3333, 0.4994, 0.4905], ["Ga", 0.5, 0.8332, 0.4896], ["Ga", 0.4992, 0.3338, 0.49], ["Ga", 0.6665, 0.6662, 0.4903], ["Ga", 0.8324, 0.001, 0.4901], ["Ga", 0.668, 0.1673, 0.4896], ["Ga", 0.8339, 0.5017, 0.4899], ["Ga", 0.9992, 0.8334, 0.4898], ["Ga", 0.9998, 0.333, 0.4906], ["N", 0.0, 0.5, 0.4778], ["N", 0.1667, 0.8333, 0.4778], ["N", 0.0, 0.0, 0.4778], ["N", 0.1667, 0.3333, 0.4778], ["N", 0.3333, 0.6667, 0.4778], ["N", 0.3333, 0.1667, 0.4778], ["N", 0.5, 0.5, 0.4778], ["N", 0.6667, 0.8333, 0.4778], ["N", 0.5, 0.0, 0.4778], ["N", 0.6667, 0.3333, 0.4778], ["N", 0.8333, 0.6667, 0.4778], ["N", 0.8333, 0.1667, 0.4778], ["Ga", 0.0, 0.5, 0.4401], ["Ga", 0.1667, 0.8333, 0.4401], ["Ga", 0.0, 0.0, 0.4401], ["Ga", 0.1667, 0.3333, 0.4401], ["Ga", 0.3333, 0.6667, 0.4401], ["Ga", 0.3333, 0.1667, 0.4401], ["Ga", 0.5, 0.5, 0.4401], ["Ga", 0.6667, 0.8333, 0.4401], ["Ga", 0.5, 0.0, 0.4401], ["Ga", 0.6667, 0.3333, 0.4401], ["Ga", 0.8333, 0.6667, 0.4401], ["Ga", 0.8333, 0.1667, 0.4401], ["N", 0.1667, 0.6667, 0.4278], ["N", 0.3333, 1.0, 0.4278], ["N", 0.1667, 0.1667, 0.4278], ["N", 0.3333, 0.5, 0.4278], ["N", 0.5, 0.8333, 0.4278], ["N", 0.5, 0.3333, 0.4278], ["N", 0.6667, 0.6667, 0.4278], ["N", 0.8333, 1.0, 0.4278], ["N", 0.6667, 0.1667, 0.4278], ["N", 0.8333, 0.5, 0.4278], ["N", 0.0, 0.8333, 0.4278], ["N", 1.0, 0.3333, 0.4278], ["Ga", 0.1667, 0.6667, 0.3901], ["Ga", 0.3333, 1.0, 0.3901], ["Ga", 0.1667, 0.1667, 0.3901], ["Ga", 0.3333, 0.5, 0.3901], ["Ga", 0.5, 0.8333, 0.3901], ["Ga", 0.5, 0.3333, 0.3901], ["Ga", 0.6667, 0.6667, 0.3901], ["Ga", 0.8333, 1.0, 0.3901], ["Ga", 0.6667, 0.1667, 0.3901], ["Ga", 0.8333, 0.5, 0.3901], ["Ga", 0.0, 0.8333, 0.3901], ["Ga", 1.0, 0.3333, 0.3901], ["N", 0.0, 0.5, 0.3778], ["N", 0.1667, 0.8333, 0.3778], ["N", 0.0, 0.0, 0.3778], ["N", 0.1667, 0.3333, 0.3778], ["N", 0.3333, 0.6667, 0.3778], ["N", 0.3333, 0.1667, 0.3778], ["N", 0.5, 0.5, 0.3778], ["N", 0.6667, 0.8333, 0.3778], ["N", 0.5, 0.0, 0.3778], ["N", 0.6667, 0.3333, 0.3778], ["N", 0.8333, 0.6667, 0.3778], ["N", 0.8333, 0.1667, 0.3778], ["Ga", 0.0, 0.5, 0.3401], ["Ga", 0.1667, 0.8333, 0.3401], ["Ga", 0.0, 0.0, 0.3401], ["Ga", 0.1667, 0.3333, 0.3401], ["Ga", 0.3333, 0.6667, 0.3401], ["Ga", 0.3333, 0.1667, 0.3401], ["Ga", 0.5, 0.5, 0.3401], ["Ga", 0.6667, 0.8333, 0.3401], ["Ga", 0.5, 0.0, 0.3401], ["Ga", 0.6667, 0.3333, 0.3401], ["Ga", 0.8333, 0.6667, 0.3401], ["Ga", 0.8333, 0.1667, 0.3401], ["N", 0.1667, 0.6667, 0.3278], ["N", 0.3333, 1.0, 0.3278], ["N", 0.1667, 0.1667, 0.3278], ["N", 0.3333, 0.5, 0.3278], ["N", 0.5, 0.8333, 0.3278], ["N", 0.5, 0.3333, 0.3278], ["N", 0.6667, 0.6667, 0.3278], ["N", 0.8333, 1.0, 0.3278], ["N", 0.6667, 0.1667, 0.3278], ["N", 0.8333, 0.5, 0.3278], ["N", 0.0, 0.8333, 0.3278], ["N", 1.0, 0.3333, 0.3278], ["H", 0.3333, 1.0, 0.3081], ["H", 0.1667, 0.1667, 0.3081], ["H", 0.3333, 0.5, 0.3081], ["H", 0.5, 0.8333, 0.3081], ["H", 0.6667, 0.6667, 0.3081], ["H", 0.6667, 0.1667, 0.3081], ["H", 0.8333, 0.5, 0.3081], ["H", 0.0, 0.8333, 0.3081], ["H", 1.0, 0.3333, 0.3081], ["Ga", 0.0038, 0.501, 0.9973], ["Ga", 0.1682, 0.8332, 0.9992], ["Ga", 0.0012, 0.0016, 0.0005], ["Ga", 0.1713, 0.3364, 0.9992], ["Ga", 0.3349, 0.6715, 0.9996], ["Ga", 0.3335, 0.1646, 0.0007], ["Ga", 0.4954, 0.5002, 0.9988], ["Ga", 0.6688, 0.8345, 0.9969], ["Ga", 0.5039, 0.0028, 0.9998], ["Ga", 0.6656, 0.3351, 0.0004], ["Ga", 0.8344, 0.6684, 0.007], ["Ga", 0.8366, 0.1671, 0.0016], ["N", 0.1658, 0.6667, 0.0119], ["N", 0.335, 0.9991, 0.0122], ["N", 0.1684, 0.1683, 0.0121], ["N", 0.3323, 0.5039, 0.0126], ["N", 0.5043, 0.836, 0.0116], ["N", 0.4987, 0.3339, 0.0123], ["N", 0.6661, 0.6676, 0.0122], ["N", 0.8331, 0.9983, 0.0123], ["N", 0.6699, 0.1698, 0.0125], ["N", 0.8364, 0.5009, 0.0121], ["N", 0.0024, 0.8354, 0.0129], ["N", 0.0033, 0.3358, 0.0118], ["Ga", 0.1666, 0.6663, 0.0494], ["Ga", 0.3339, 0.9998, 0.0498], ["Ga", 0.1672, 0.1677, 0.0499], ["Ga", 0.3329, 0.5006, 0.0498], ["Ga", 0.5007, 0.8336, 0.0494], ["Ga", 0.4997, 0.3337, 0.0498], ["Ga", 0.6643, 0.667, 0.0503], ["Ga", 0.8326, 0.999, 0.0498], ["Ga", 0.6668, 0.1665, 0.0501], ["Ga", 0.8343, 0.4982, 0.0505], ["Ga", 0.0025, 0.8355, 0.0508], ["Ga", 0.0012, 0.3343, 0.0496], ["N", 0.0, 0.5, 0.0623], ["N", 0.1667, 0.8333, 0.0623], ["N", 0.0, 0.0, 0.0623], ["N", 0.1667, 0.3333, 0.0623], ["N", 0.3333, 0.6667, 0.0623], ["N", 0.3333, 0.1667, 0.0623], ["N", 0.5, 0.5, 0.0623], ["N", 0.6667, 0.8333, 0.0623], ["N", 0.5, 0.0, 0.0623], ["N", 0.6667, 0.3333, 0.0623], ["N", 0.8333, 0.6667, 0.0623], ["N", 0.8333, 0.1667, 0.0623], ["Ga", 0.0, 0.5, 0.1], ["Ga", 0.1667, 0.8333, 0.1], ["Ga", 0.0, 0.0, 0.1], ["Ga", 0.1667, 0.3333, 0.1], ["Ga", 0.3333, 0.6667, 0.1], ["Ga", 0.3333, 0.1667, 0.1], ["Ga", 0.5, 0.5, 0.1], ["Ga", 0.6667, 0.8333, 0.1], ["Ga", 0.5, 0.0, 0.1], ["Ga", 0.6667, 0.3333, 0.1], ["Ga", 0.8333, 0.6667, 0.1], ["Ga", 0.8333, 0.1667, 0.1], ["N", 0.1667, 0.6667, 0.1123], ["N", 0.3333, 1.0, 0.1123], ["N", 0.1667, 0.1667, 0.1123], ["N", 0.3333, 0.5, 0.1123], ["N", 0.5, 0.8333, 0.1123], ["N", 0.5, 0.3333, 0.1123], ["N", 0.6667, 0.6667, 0.1123], ["N", 0.8333, 1.0, 0.1123], ["N", 0.6667, 0.1667, 0.1123], ["N", 0.8333, 0.5, 0.1123], ["N", 0.0, 0.8333, 0.1123], ["N", 1.0, 0.3333, 0.1123], ["Ga", 0.1667, 0.6667, 0.15], ["Ga", 0.3333, 1.0, 0.15], ["Ga", 0.1667, 0.1667, 0.15], ["Ga", 0.3333, 0.5, 0.15], ["Ga", 0.5, 0.8333, 0.15], ["Ga", 0.5, 0.3333, 0.15], ["Ga", 0.6667, 0.6667, 0.15], ["Ga", 0.8333, 1.0, 0.15], ["Ga", 0.6667, 0.1667, 0.15], ["Ga", 0.8333, 0.5, 0.15], ["Ga", 0.0, 0.8333, 0.15], ["Ga", 1.0, 0.3333, 0.15], ["N", 0.0, 0.5, 0.1623], ["N", 0.1667, 0.8333, 0.1623], ["N", 0.0, 0.0, 0.1623], ["N", 0.1667, 0.3333, 0.1623], ["N", 0.3333, 0.6667, 0.1623], ["N", 0.3333, 0.1667, 0.1623], ["N", 0.5, 0.5, 0.1623], ["N", 0.6667, 0.8333, 0.1623], ["N", 0.5, 0.0, 0.1623], ["N", 0.6667, 0.3333, 0.1623], ["N", 0.8333, 0.6667, 0.1623], ["N", 0.8333, 0.1667, 0.1623], ["Ga", 0.0, 0.5, 0.2], ["Ga", 0.1667, 0.8333, 0.2], ["Ga", 0.0, 0.0, 0.2], ["Ga", 0.1667, 0.3333, 0.2], ["Ga", 0.3333, 0.6667, 0.2], ["Ga", 0.3333, 0.1667, 0.2], ["Ga", 0.5, 0.5, 0.2], ["Ga", 0.6667, 0.8333, 0.2], ["Ga", 0.5, 0.0, 0.2], ["Ga", 0.6667, 0.3333, 0.2], ["Ga", 0.8333, 0.6667, 0.2], ["Ga", 0.8333, 0.1667, 0.2], ["N", 0.1667, 0.6667, 0.2123], ["N", 0.3333, 1.0, 0.2123], ["N", 0.1667, 0.1667, 0.2123], ["N", 0.3333, 0.5, 0.2123], ["N", 0.5, 0.8333, 0.2123], ["N", 0.5, 0.3333, 0.2123], ["N", 0.6667, 0.6667, 0.2123], ["N", 0.8333, 1.0, 0.2123], ["N", 0.6667, 0.1667, 0.2123], ["N", 0.8333, 0.5, 0.2123], ["N", 0.0, 0.8333, 0.2123], ["N", 1.0, 0.3333, 0.2123], ["H", 0.3333, 1.0, 0.2319], ["H", 0.1667, 0.1667, 0.2319], ["H", 0.3333, 0.5, 0.2319], ["H", 0.5, 0.8333, 0.2319], ["H", 0.6667, 0.6667, 0.2319], ["H", 0.6667, 0.1667, 0.2319], ["H", 0.8333, 0.5, 0.2319], ["H", 0.0, 0.8333, 0.2319], ["H", 1.0, 0.3333, 0.2319], ["Zn", 0.2107, 0.2137, 0.8366], ["O", 0.2319, 0.1807, 0.7993], ["N", 0.8211, 0.6405, 0.7665], ["Zn", 0.5028, 0.8472, 0.5858], ["Zn", 0.7845, 0.8651, 0.6619], ["Zn", 0.972, 0.3361, 0.5966], ["N", 0.666, 0.301, 0.7338], ["N", 0.4048, 0.7598, 0.8566], ["O", 0.9243, 0.6412, 0.6627], ["N", 0.6379, 0.213, 0.9168], ["O", 0.6699, 0.3344, 0.9649], ["Zn", 0.3338, 0.4697, 0.7816], ["Zn", 0.4497, 0.3299, 0.8046], ["Zn", 0.9555, 0.7718, 0.7423], ["O", 0.9701, 0.8728, 0.8113], ["Zn", 0.8678, 0.6808, 0.8016], ["Zn", 0.7854, 0.4733, 0.7506], ["O", 0.8284, 0.9005, 0.9003], ["Zn", 0.1675, 0.1657, 0.5898], ["O", 0.501, 0.5013, 0.578], ["O", 0.6729, 0.3454, 0.5726], ["Zn", 0.0278, 0.589, 0.6421], ["Zn", 0.4467, 0.4837, 0.8975], ["O", 0.6107, 0.6297, 0.8802], ["Zn", 0.387, 0.6461, 0.7169], ["Zn", 0.1534, 0.9852, 0.9485], ["N", 0.3258, 0.7299, 0.7396], ["N", 0.0035, 0.4992, 0.9602], ["N", 0.3874, 0.5779, 0.6284], ["Zn", 0.6543, 0.6501, 0.9505], ["O", 0.0502, 0.0685, 0.8539], ["O", 0.9907, 0.0123, 0.574], ["O", 0.5986, 0.8557, 0.6695], ["O", 0.3255, 0.1487, 0.9641], ["O", 0.4762, 0.9086, 0.6196], ["Zn", 0.5058, 0.8268, 0.8259], ["Y", 0.8152, 0.2502, 0.8895], ["N", 0.0211, 0.4167, 0.631], ["O", 0.5066, 0.8698, 0.9108], ["Zn", 0.3248, 0.701, 0.8935], ["O", 0.1818, 0.3426, 0.963], ["O", 0.6846, 0.8146, 0.8367], ["Zn", 0.9384, 0.6013, 0.8592], ["Zn", 0.0993, 0.9244, 0.8396], ["Zn", 0.9792, 0.7894, 0.6877], ["N", 0.1698, 0.4062, 0.7637], ["Zn", 0.8718, 0.9633, 0.8315], ["Y", 0.3545, 0.3339, 0.6806], ["Y", 0.6598, 0.6729, 0.6085], ["Zn", 0.167, 0.8677, 0.8962], ["Zn", 0.4857, 0.1621, 0.9473], ["Zn", 0.3538, 0.3243, 0.9489], ["Zn", 0.6186, 0.9967, 0.694], ["Zn", 0.337, 0.5085, 0.5921], ["O", 0.3386, 0.1753, 0.5762], ["N", 0.4483, 0.5566, 0.6958], ["Zn", 0.7206, 0.3683, 0.8347], ["N", 0.3156, 0.537, 0.9089], ["N", 0.551, 0.9284, 0.7945], ["Zn", 0.4294, 0.1509, 0.8469], ["Zn", 0.0023, 0.1322, 0.6957], ["O", 0.282, 0.9731, 0.824], ["O", 0.3348, 0.6966, 0.9636], ["Zn", 0.6487, 0.9804, 0.6388], ["O", 0.4875, 0.0045, 0.5723], ["Zn", 0.7416, 0.0037, 0.7819], ["O", 0.7998, 0.0429, 0.7092], ["O", 0.6559, 0.8247, 0.5752], ["O", 0.6751, 0.6682, 0.6525], ["Zn", 0.1906, 0.3075, 0.7367], ["Y", 0.6259, 0.8522, 0.8782], ["O", 0.1561, 0.832, 0.9642], ["Zn", 0.2825, 0.0284, 0.7897], ["O", 0.8421, 0.693, 0.5777], ["N", 0.1951, 0.2002, 0.7106], ["Zn", 0.5002, 0.1623, 0.7472], ["Zn", 0.1492, 0.5672, 0.7488], ["N", 0.3597, 0.0273, 0.8762], ["O", 0.3263, 0.6697, 0.5751], ["O", 0.1684, 0.3388, 0.5787], ["O", 0.6962, 0.4951, 0.6171], ["N", 0.6744, 0.831, 0.9601], ["O", 0.5259, 0.0225, 0.9639], ["O", 0.5242, 0.1863, 0.6142], ["Zn", 0.0157, 0.3362, 0.9495], ["O", 0.8512, 0.1654, 0.9651], ["Zn", 0.3282, 0.1514, 0.8972], ["Zn", 0.0107, 0.8602, 0.59], ["Y", 0.8596, 0.0022, 0.9405], ["Zn", 0.195, 0.4203, 0.6376], ["Zn", 0.6553, 0.1726, 0.5895], ["Y", 0.3318, 0.9904, 0.6034], ["O", 0.8421, 0.164, 0.7601], ["O", 0.9895, 0.3025, 0.6907], ["O", 0.2179, 0.2648, 0.6473], ["N", 0.5568, 0.2423, 0.8176], ["N", 0.7554, 0.5803, 0.9283], ["Zn", 0.0147, 0.0713, 0.8914], ["Zn", 0.5209, 0.3409, 0.594], ["O", 0.6901, 0.0682, 0.87], ["O", 0.0035, 0.9949, 0.9652], ["O", 0.1666, 0.8426, 0.5739], ["N", 0.3175, 0.0313, 0.7546], ["Zn", 0.1522, 0.3744, 0.9066], ["O", 0.4832, 0.0391, 0.7066], ["Zn", 0.306, 0.8582, 0.8523], ["N", 0.9811, 0.2159, 0.91], ["O", 0.1785, 0.7195, 0.9102], ["Zn", 0.3407, 0.7215, 0.63], ["O", 0.7708, 0.9096, 0.6231], ["Zn", 0.4729, 0.817, 0.7644], ["Zn", 0.5485, 0.0848, 0.8045], ["O", 0.0806, 0.7795, 0.8621], ["O", 0.1399, 0.0088, 0.6145], ["Zn", 0.8232, 0.5099, 0.5905], ["O", 0.1859, 0.7475, 0.6231], ["Zn", 0.1558, 0.6703, 0.5884], ["Zn", 0.1595, 0.6789, 0.9464], ["Zn", 0.0075, 0.2579, 0.7802], ["Zn", 0.9085, 0.2943, 0.6585], ["O", 0.976, 0.9692, 0.6724], ["O", 0.3983, 0.3491, 0.8438], ["Zn", 0.1795, 0.0473, 0.732], ["Y", 0.8542, 0.2696, 0.7256], ["Zn", 0.7215, 0.5197, 0.6569], ["Zn", 0.5936, 0.2325, 0.6482], ["N", 0.505, 0.5248, 0.795], ["Zn", 0.6516, 0.6513, 0.772], ["N", 0.5608, 0.3445, 0.6715], ["Zn", 0.7153, 0.195, 0.9494], ["Zn", 0.6374, 0.6403, 0.7036], ["N", 0.8246, 0.1741, 0.5792], ["O", 0.1339, 0.0113, 0.9111], ["Zn", 0.0386, 0.0277, 0.7862], ["O", 0.1096, 0.8479, 0.7166], ["N", 0.4823, 0.5042, 0.9634], ["Zn", 0.6205, 0.3871, 0.919], ["O", 0.7798, 0.5737, 0.8324], ["O", 0.9637, 0.4835, 0.7403], ["O", 0.9198, 0.0956, 0.8029], ["Zn", 0.492, 0.6512, 0.6614], ["O", 0.8566, 0.4101, 0.8603], ["Zn", 0.8122, 0.9189, 0.7336], ["Zn", 0.5169, 0.0405, 0.8962], ["Zn", 0.8238, 0.0084, 0.5909], ["Zn", 0.3091, 0.8922, 0.7275], ["Zn", 0.514, 0.8513, 0.9482], ["Zn", 0.8547, 0.5191, 0.9483], ["Zn", 0.0965, 0.0675, 0.6454], ["Y", 0.5834, 0.5804, 0.8389], ["O", 0.8166, 0.7575, 0.7114], ["Zn", 0.3488, 0.5477, 0.9467], ["O", 0.9934, 0.9704, 0.7511], ["N", 0.4214, 0.3186, 0.914], ["O", 0.989, 0.5091, 0.576], ["O", 0.7112, 0.1549, 0.6568], ["Zn", 0.5807, 0.2561, 0.7009], ["O", 0.6564, 0.8167, 0.7577], ["Zn", 0.7825, 0.7111, 0.9033]]}, "structure_after_r2scan": {"lattice_angstrom": [[9.567, 5.524, 0.0], [-9.567, 5.524, 0.0], [0.0, 0.0, 51.952]], "sites_fractional": [["Ga", 0.9964, 0.5003, 0.5401], ["Ga", 0.1674, 0.8376, 0.5386], ["Ga", 0.9967, 0.0039, 0.5387], ["Ga", 0.1652, 0.3343, 0.5417], ["Ga", 0.3315, 0.6673, 0.539], ["Ga", 0.335, 0.169, 0.5406], ["Ga", 0.5012, 0.5004, 0.5415], ["Ga", 0.6651, 0.8327, 0.5397], ["Ga", 0.4984, 0.0036, 0.5377], ["Ga", 0.6666, 0.3353, 0.5379], ["Ga", 0.8344, 0.6732, 0.5411], ["Ga", 0.8303, 0.169, 0.5429], ["N", 0.1642, 0.6671, 0.5277], ["N", 0.3317, 0.0036, 0.5267], ["N", 0.1674, 0.1703, 0.5283], ["N", 0.3332, 0.4997, 0.5287], ["N", 0.4985, 0.8338, 0.5274], ["N", 0.4985, 0.3355, 0.5275], ["N", 0.6661, 0.6664, 0.5282], ["N", 0.8292, 0.0025, 0.5278], ["N", 0.668, 0.1688, 0.527], ["N", 0.8344, 0.5066, 0.5277], ["N", 0.9991, 0.8368, 0.5276], ["N", 0.9993, 0.3343, 0.5289], ["Ga", 0.1661, 0.6664, 0.49], ["Ga", 0.3331, 0.001, 0.4896], ["Ga", 0.1673, 0.1677, 0.4904], ["Ga", 0.3333, 0.4992, 0.4906], ["Ga", 0.5001, 0.8333, 0.4899], ["Ga", 0.4993, 0.3337, 0.4901], ["Ga", 0.6666, 0.6662, 0.4904], ["Ga", 0.8324, 0.0009, 0.4903], ["Ga", 0.6679, 0.167, 0.4899], ["Ga", 0.834, 0.5016, 0.4901], ["Ga", 0.9993, 0.8334, 0.49], ["Ga", 0.9997, 0.3328, 0.4908], ["N", 0.0, 0.5, 0.4778], ["N", 0.1667, 0.8333, 0.4778], ["N", 0.0, 0.0, 0.4778], ["N", 0.1667, 0.3333, 0.4778], ["N", 0.3333, 0.6667, 0.4778], ["N", 0.3333, 0.1667, 0.4778], ["N", 0.5, 0.5, 0.4778], ["N", 0.6667, 0.8333, 0.4778], ["N", 0.5, 0.0, 0.4778], ["N", 0.6667, 0.3333, 0.4778], ["N", 0.8333, 0.6667, 0.4778], ["N", 0.8333, 0.1667, 0.4778], ["Ga", 0.0, 0.5, 0.4401], ["Ga", 0.1667, 0.8333, 0.4401], ["Ga", 0.0, 0.0, 0.4401], ["Ga", 0.1667, 0.3333, 0.4401], ["Ga", 0.3333, 0.6667, 0.4401], ["Ga", 0.3333, 0.1667, 0.4401], ["Ga", 0.5, 0.5, 0.4401], ["Ga", 0.6667, 0.8333, 0.4401], ["Ga", 0.5, 0.0, 0.4401], ["Ga", 0.6667, 0.3333, 0.4401], ["Ga", 0.8333, 0.6667, 0.4401], ["Ga", 0.8333, 0.1667, 0.4401], ["N", 0.1667, 0.6667, 0.4278], ["N", 0.3333, 1.0, 0.4278], ["N", 0.1667, 0.1667, 0.4278], ["N", 0.3333, 0.5, 0.4278], ["N", 0.5, 0.8333, 0.4278], ["N", 0.5, 0.3333, 0.4278], ["N", 0.6667, 0.6667, 0.4278], ["N", 0.8333, 1.0, 0.4278], ["N", 0.6667, 0.1667, 0.4278], ["N", 0.8333, 0.5, 0.4278], ["N", 0.0, 0.8333, 0.4278], ["N", 1.0, 0.3333, 0.4278], ["Ga", 0.1667, 0.6667, 0.3901], ["Ga", 0.3333, 1.0, 0.3901], ["Ga", 0.1667, 0.1667, 0.3901], ["Ga", 0.3333, 0.5, 0.3901], ["Ga", 0.5, 0.8333, 0.3901], ["Ga", 0.5, 0.3333, 0.3901], ["Ga", 0.6667, 0.6667, 0.3901], ["Ga", 0.8333, 1.0, 0.3901], ["Ga", 0.6667, 0.1667, 0.3901], ["Ga", 0.8333, 0.5, 0.3901], ["Ga", 0.0, 0.8333, 0.3901], ["Ga", 1.0, 0.3333, 0.3901], ["N", 0.0, 0.5, 0.3778], ["N", 0.1667, 0.8333, 0.3778], ["N", 0.0, 0.0, 0.3778], ["N", 0.1667, 0.3333, 0.3778], ["N", 0.3333, 0.6667, 0.3778], ["N", 0.3333, 0.1667, 0.3778], ["N", 0.5, 0.5, 0.3778], ["N", 0.6667, 0.8333, 0.3778], ["N", 0.5, 0.0, 0.3778], ["N", 0.6667, 0.3333, 0.3778], ["N", 0.8333, 0.6667, 0.3778], ["N", 0.8333, 0.1667, 0.3778], ["Ga", 0.0, 0.5, 0.3401], ["Ga", 0.1667, 0.8333, 0.3401], ["Ga", 0.0, 0.0, 0.3401], ["Ga", 0.1667, 0.3333, 0.3401], ["Ga", 0.3333, 0.6667, 0.3401], ["Ga", 0.3333, 0.1667, 0.3401], ["Ga", 0.5, 0.5, 0.3401], ["Ga", 0.6667, 0.8333, 0.3401], ["Ga", 0.5, 0.0, 0.3401], ["Ga", 0.6667, 0.3333, 0.3401], ["Ga", 0.8333, 0.6667, 0.3401], ["Ga", 0.8333, 0.1667, 0.3401], ["N", 0.1667, 0.6667, 0.3278], ["N", 0.3333, 1.0, 0.3278], ["N", 0.1667, 0.1667, 0.3278], ["N", 0.3333, 0.5, 0.3278], ["N", 0.5, 0.8333, 0.3278], ["N", 0.5, 0.3333, 0.3278], ["N", 0.6667, 0.6667, 0.3278], ["N", 0.8333, 1.0, 0.3278], ["N", 0.6667, 0.1667, 0.3278], ["N", 0.8333, 0.5, 0.3278], ["N", 0.0, 0.8333, 0.3278], ["N", 1.0, 0.3333, 0.3278], ["H", 0.3333, 1.0, 0.3081], ["H", 0.1667, 0.1667, 0.3081], ["H", 0.3333, 0.5, 0.3081], ["H", 0.5, 0.8333, 0.3081], ["H", 0.6667, 0.6667, 0.3081], ["H", 0.6667, 0.1667, 0.3081], ["H", 0.8333, 0.5, 0.3081], ["H", 0.0, 0.8333, 0.3081], ["H", 1.0, 0.3333, 0.3081], ["Ga", 0.0028, 0.4967, 0.9975], ["Ga", 0.1678, 0.8294, 0.9993], ["Ga", 0.0013, 0.9992, 0.0005], ["Ga", 0.1714, 0.3332, 0.999], ["Ga", 0.3346, 0.6673, 0.9994], ["Ga", 0.3334, 0.1614, 0.0004], ["Ga", 0.495, 0.4961, 0.9986], ["Ga", 0.6678, 0.8301, 0.9971], ["Ga", 0.5031, 0.9993, 0.9995], ["Ga", 0.6649, 0.3313, 1.0], ["Ga", 0.8346, 0.6663, 0.0067], ["Ga", 0.8361, 0.1634, 0.0014], ["N", 0.1657, 0.6631, 0.0119], ["N", 0.3347, 0.9958, 0.0122], ["N", 0.1687, 0.1657, 0.0123], ["N", 0.3324, 0.5008, 0.0126], ["N", 0.5033, 0.8328, 0.0117], ["N", 0.4987, 0.3305, 0.0123], ["N", 0.6656, 0.6639, 0.0123], ["N", 0.8329, 0.9951, 0.0124], ["N", 0.6695, 0.1664, 0.0125], ["N", 0.8357, 0.4981, 0.0119], ["N", 0.0029, 0.833, 0.013], ["N", 0.003, 0.3321, 0.0119], ["Ga", 0.1667, 0.6659, 0.0493], ["Ga", 0.3339, 0.9995, 0.0497], ["Ga", 0.1674, 0.1676, 0.0497], ["Ga", 0.3328, 0.5002, 0.0496], ["Ga", 0.5005, 0.8333, 0.0492], ["Ga", 0.4996, 0.3333, 0.0496], ["Ga", 0.6642, 0.6666, 0.0501], ["Ga", 0.8325, 0.9987, 0.0497], ["Ga", 0.6666, 0.1661, 0.0498], ["Ga", 0.834, 0.4978, 0.0502], ["Ga", 0.0024, 0.8352, 0.0507], ["Ga", 0.0012, 0.3337, 0.0494], ["N", 0.0, 0.5, 0.0623], ["N", 0.1667, 0.8333, 0.0623], ["N", 0.0, 0.0, 0.0623], ["N", 0.1667, 0.3333, 0.0623], ["N", 0.3333, 0.6667, 0.0623], ["N", 0.3333, 0.1667, 0.0623], ["N", 0.5, 0.5, 0.0623], ["N", 0.6667, 0.8333, 0.0623], ["N", 0.5, 0.0, 0.0623], ["N", 0.6667, 0.3333, 0.0623], ["N", 0.8333, 0.6667, 0.0623], ["N", 0.8333, 0.1667, 0.0623], ["Ga", 0.0, 0.5, 0.1], ["Ga", 0.1667, 0.8333, 0.1], ["Ga", 0.0, 0.0, 0.1], ["Ga", 0.1667, 0.3333, 0.1], ["Ga", 0.3333, 0.6667, 0.1], ["Ga", 0.3333, 0.1667, 0.1], ["Ga", 0.5, 0.5, 0.1], ["Ga", 0.6667, 0.8333, 0.1], ["Ga", 0.5, 0.0, 0.1], ["Ga", 0.6667, 0.3333, 0.1], ["Ga", 0.8333, 0.6667, 0.1], ["Ga", 0.8333, 0.1667, 0.1], ["N", 0.1667, 0.6667, 0.1123], ["N", 0.3333, 1.0, 0.1123], ["N", 0.1667, 0.1667, 0.1123], ["N", 0.3333, 0.5, 0.1123], ["N", 0.5, 0.8333, 0.1123], ["N", 0.5, 0.3333, 0.1123], ["N", 0.6667, 0.6667, 0.1123], ["N", 0.8333, 1.0, 0.1123], ["N", 0.6667, 0.1667, 0.1123], ["N", 0.8333, 0.5, 0.1123], ["N", 0.0, 0.8333, 0.1123], ["N", 1.0, 0.3333, 0.1123], ["Ga", 0.1667, 0.6667, 0.15], ["Ga", 0.3333, 1.0, 0.15], ["Ga", 0.1667, 0.1667, 0.15], ["Ga", 0.3333, 0.5, 0.15], ["Ga", 0.5, 0.8333, 0.15], ["Ga", 0.5, 0.3333, 0.15], ["Ga", 0.6667, 0.6667, 0.15], ["Ga", 0.8333, 1.0, 0.15], ["Ga", 0.6667, 0.1667, 0.15], ["Ga", 0.8333, 0.5, 0.15], ["Ga", 0.0, 0.8333, 0.15], ["Ga", 1.0, 0.3333, 0.15], ["N", 0.0, 0.5, 0.1623], ["N", 0.1667, 0.8333, 0.1623], ["N", 0.0, 0.0, 0.1623], ["N", 0.1667, 0.3333, 0.1623], ["N", 0.3333, 0.6667, 0.1623], ["N", 0.3333, 0.1667, 0.1623], ["N", 0.5, 0.5, 0.1623], ["N", 0.6667, 0.8333, 0.1623], ["N", 0.5, 0.0, 0.1623], ["N", 0.6667, 0.3333, 0.1623], ["N", 0.8333, 0.6667, 0.1623], ["N", 0.8333, 0.1667, 0.1623], ["Ga", 0.0, 0.5, 0.2], ["Ga", 0.1667, 0.8333, 0.2], ["Ga", 0.0, 0.0, 0.2], ["Ga", 0.1667, 0.3333, 0.2], ["Ga", 0.3333, 0.6667, 0.2], ["Ga", 0.3333, 0.1667, 0.2], ["Ga", 0.5, 0.5, 0.2], ["Ga", 0.6667, 0.8333, 0.2], ["Ga", 0.5, 0.0, 0.2], ["Ga", 0.6667, 0.3333, 0.2], ["Ga", 0.8333, 0.6667, 0.2], ["Ga", 0.8333, 0.1667, 0.2], ["N", 0.1667, 0.6667, 0.2123], ["N", 0.3333, 1.0, 0.2123], ["N", 0.1667, 0.1667, 0.2123], ["N", 0.3333, 0.5, 0.2123], ["N", 0.5, 0.8333, 0.2123], ["N", 0.5, 0.3333, 0.2123], ["N", 0.6667, 0.6667, 0.2123], ["N", 0.8333, 1.0, 0.2123], ["N", 0.6667, 0.1667, 0.2123], ["N", 0.8333, 0.5, 0.2123], ["N", 0.0, 0.8333, 0.2123], ["N", 1.0, 0.3333, 0.2123], ["H", 0.3333, 1.0, 0.2319], ["H", 0.1667, 0.1667, 0.2319], ["H", 0.3333, 0.5, 0.2319], ["H", 0.5, 0.8333, 0.2319], ["H", 0.6667, 0.6667, 0.2319], ["H", 0.6667, 0.1667, 0.2319], ["H", 0.8333, 0.5, 0.2319], ["H", 0.0, 0.8333, 0.2319], ["H", 1.0, 0.3333, 0.2319], ["Zn", 0.2247, 0.2156, 0.8401], ["O", 0.2376, 0.1606, 0.8036], ["N", 0.817, 0.6088, 0.7685], ["Zn", 0.5027, 0.8443, 0.5866], ["Zn", 0.7815, 0.854, 0.6625], ["Zn", 0.9699, 0.3276, 0.5978], ["N", 0.6554, 0.2814, 0.7347], ["N", 0.404, 0.7329, 0.856], ["O", 0.9214, 0.6204, 0.6625], ["N", 0.6363, 0.2022, 0.9169], ["O", 0.6688, 0.3252, 0.9648], ["Zn", 0.3304, 0.4341, 0.7826], ["Zn", 0.4526, 0.305, 0.805], ["Zn", 0.9274, 0.7413, 0.7422], ["O", 0.9744, 0.8667, 0.8125], ["Zn", 0.8679, 0.6768, 0.8023], ["Zn", 0.7857, 0.435, 0.7562], ["O", 0.8264, 0.8907, 0.9001], ["Zn", 0.1681, 0.1608, 0.5901], ["O", 0.5015, 0.4977, 0.5778], ["O", 0.6725, 0.34, 0.5729], ["Zn", 0.0278, 0.575, 0.6416], ["Zn", 0.4256, 0.4457, 0.8905], ["O", 0.608, 0.6198, 0.8802], ["Zn", 0.3482, 0.6085, 0.7172], ["Zn", 0.1521, 0.9764, 0.9485], ["N", 0.2909, 0.6812, 0.743], ["N", 0.0011, 0.49, 0.9606], ["N", 0.3919, 0.5714, 0.6279], ["Zn", 0.6537, 0.6414, 0.9499], ["O", 0.0616, 0.0581, 0.8551], ["O", 0.9907, 0.009, 0.5743], ["O", 0.5882, 0.8396, 0.6687], ["O", 0.3242, 0.1407, 0.9644], ["O", 0.4742, 0.9028, 0.6203], ["Zn", 0.4909, 0.8048, 0.8244], ["Y", 0.812, 0.2404, 0.8891], ["N", 0.0252, 0.404, 0.6321], ["O", 0.5023, 0.8526, 0.9106], ["Zn", 0.3221, 0.679, 0.8938], ["O", 0.1817, 0.3362, 0.9632], ["O", 0.6903, 0.8139, 0.8363], ["Zn", 0.9257, 0.5894, 0.8577], ["Zn", 0.1121, 0.9176, 0.8398], ["Zn", 0.9631, 0.7621, 0.6879], ["N", 0.1681, 0.3643, 0.7649], ["Zn", 0.883, 0.956, 0.8339], ["Y", 0.3483, 0.3199, 0.6813], ["Y", 0.6585, 0.6694, 0.6085], ["Zn", 0.1578, 0.8452, 0.8966], ["Zn", 0.4817, 0.1536, 0.9458], ["Zn", 0.3514, 0.3153, 0.9478], ["Zn", 0.6027, 0.9173, 0.7006], ["Zn", 0.3374, 0.5044, 0.5917], ["O", 0.3397, 0.1725, 0.5765], ["N", 0.435, 0.5412, 0.6965], ["Zn", 0.7135, 0.3545, 0.8343], ["N", 0.3144, 0.5147, 0.9083], ["N", 0.5432, 0.9008, 0.7923], ["Zn", 0.4323, 0.1022, 0.8468], ["Zn", 0.9974, 0.1049, 0.6966], ["O", 0.2839, 0.9394, 0.823], ["O", 0.3347, 0.6868, 0.9636], ["Zn", 0.6486, 0.9765, 0.6396], ["O", 0.4884, 0.0018, 0.5729], ["Zn", 0.7403, 0.9963, 0.792], ["O", 0.8026, 0.996, 0.7087], ["O", 0.6553, 0.8221, 0.5755], ["O", 0.6758, 0.6633, 0.651], ["Zn", 0.1882, 0.2758, 0.7369], ["Y", 0.625, 0.8411, 0.8778], ["O", 0.1523, 0.8212, 0.9643], ["Zn", 0.2738, 0.0036, 0.7897], ["O", 0.8438, 0.6902, 0.5778], ["N", 0.191, 0.1726, 0.7097], ["Zn", 0.4891, 0.1123, 0.743], ["Zn", 0.1271, 0.5123, 0.753], ["N", 0.3507, 0.9976, 0.8768], ["O", 0.3269, 0.6669, 0.5752], ["O", 0.1688, 0.3335, 0.5786], ["O", 0.6939, 0.4897, 0.6165], ["N", 0.6729, 0.8224, 0.9607], ["O", 0.5237, 0.0149, 0.9638], ["O", 0.5204, 0.1826, 0.6155], ["Zn", 0.0146, 0.3278, 0.9491], ["O", 0.8499, 0.1567, 0.9652], ["Zn", 0.3266, 0.1301, 0.8967], ["Zn", 0.0125, 0.8573, 0.59], ["Y", 0.8575, 0.9915, 0.9404], ["Zn", 0.2021, 0.4127, 0.6365], ["Zn", 0.654, 0.169, 0.5909], ["Y", 0.3329, 0.9862, 0.6041], ["O", 0.825, 0.0859, 0.7595], ["O", 0.9616, 0.2689, 0.6948], ["O", 0.2112, 0.2514, 0.648], ["N", 0.5495, 0.2141, 0.8189], ["N", 0.7547, 0.5708, 0.9278], ["Zn", 0.0155, 0.0588, 0.8921], ["Zn", 0.5216, 0.3374, 0.5945], ["O", 0.6798, 0.0564, 0.8703], ["O", 0.0035, 0.9894, 0.9655], ["O", 0.168, 0.8388, 0.5742], ["N", 0.3034, 0.0018, 0.7543], ["Zn", 0.1456, 0.3577, 0.9065], ["O", 0.553, 0.9781, 0.7296], ["Zn", 0.289, 0.8168, 0.8534], ["N", 0.9742, 0.2004, 0.9104], ["O", 0.1746, 0.699, 0.9102], ["Zn", 0.3432, 0.7138, 0.6307], ["O", 0.7711, 0.906, 0.6238], ["Zn", 0.489, 0.8185, 0.757], ["Zn", 0.5341, 0.0568, 0.8025], ["O", 0.0801, 0.7614, 0.8614], ["O", 0.1406, 0.0034, 0.6146], ["Zn", 0.8235, 0.5058, 0.5905], ["O", 0.1866, 0.7389, 0.6237], ["Zn", 0.1566, 0.6663, 0.5889], ["Zn", 0.1594, 0.6683, 0.9466], ["Zn", 0.9808, 0.2422, 0.7774], ["Zn", 0.9167, 0.2848, 0.6607], ["O", 0.9737, 0.9456, 0.6723], ["O", 0.3928, 0.3684, 0.851], ["Zn", 0.165, 0.0177, 0.7318], ["Y", 0.8062, 0.1939, 0.7268], ["Zn", 0.7212, 0.517, 0.6562], ["Zn", 0.6016, 0.234, 0.6492], ["N", 0.5018, 0.495, 0.7963], ["Zn", 0.638, 0.6058, 0.7705], ["N", 0.562, 0.3454, 0.6719], ["Zn", 0.7138, 0.1862, 0.9495], ["Zn", 0.6159, 0.641, 0.713], ["N", 0.8228, 0.1698, 0.5798], ["O", 0.1296, 0.9916, 0.9113], ["Zn", 0.0426, 0.0292, 0.7882], ["O", 0.0897, 0.8175, 0.718], ["N", 0.4818, 0.4948, 0.9632], ["Zn", 0.6163, 0.3789, 0.9184], ["O", 0.7713, 0.5597, 0.8326], ["O", 0.9325, 0.3822, 0.7563], ["O", 0.9245, 0.0992, 0.8063], ["Zn", 0.4917, 0.6304, 0.6622], ["O", 0.8488, 0.3971, 0.86], ["Zn", 0.8089, 0.9122, 0.7413], ["Zn", 0.516, 0.0264, 0.8969], ["Zn", 0.8239, 0.0054, 0.5919], ["Zn", 0.2433, 0.821, 0.7377], ["Zn", 0.5133, 0.8429, 0.948], ["Zn", 0.8553, 0.5119, 0.9477], ["Zn", 0.0904, 0.0528, 0.6458], ["Y", 0.5775, 0.5761, 0.8389], ["O", 0.8037, 0.7052, 0.7113], ["Zn", 0.3505, 0.5393, 0.9455], ["O", 0.9894, 0.9448, 0.7546], ["N", 0.416, 0.2987, 0.9137], ["O", 0.9894, 0.5046, 0.5766], ["O", 0.7217, 0.1596, 0.6528], ["Zn", 0.6197, 0.3302, 0.7039], ["O", 0.6206, 0.7402, 0.7476], ["Zn", 0.7757, 0.6977, 0.9022]]}, "definitions": "The barrier for holes is the channel's valence edge less the insulator's, and that for electrons is the insulator's conduction edge less the channel's. By our own rule, the glass's valence edge passes over one filled level for every 20 anions, which in oxides usually puts it 0.2 to 0.7 eV under the highest, and with nitrogen can put it further. Its conduction edge passes over up to as many empty levels that are spread over fewer than ten atoms.", "run_times": ["r²SCAN and HSE06 on the channel's crystal (4 atoms): 11 s on 16 vCPUs (Intel Xeon).", "melt, quench and vibrations of the glass with PET-MAD, 6 runs (134 atoms): 2,686 to 6,058 s each on 4 vCPUs (AMD EPYC).", "r²SCAN relaxation of the glass in the DFT code, 6 runs (134 atoms): 223 to 582 s each on 16 vCPUs (Intel Xeon).", "levels of the glass in the DFT code, once with HSE06 and twice with dielectric-dependent PBE0, 6 runs (134 atoms): 601 to 1,921 s each on 16 vCPUs (AMD EPYC, Intel Xeon).", "melt and quench of the insulator on the channel with PET-MAD, 10 runs (327 atoms): 1,466 to 2,146 s each on 16 vCPUs (AMD EPYC).", "r²SCAN relaxation of the stack in the DFT code, 10 runs (417 atoms): 477 to 1,390 s each on 16 vCPUs (AMD EPYC, Intel Xeon)."]}